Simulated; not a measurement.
{"formula": "C8H15N5O8", "space_group": "P-1", "property": "electric field gradients and quadrupole couplings", "method": {"name": "r²SCAN+rVV10", "program": "dft", "known_error": "In our tests on 74 crystals, 83 quadrupole couplings of various elements lay typically 10% from the measured ones, and within 25% four times in five, though small ones can be far off."}, "notes": ["The gradients are for atoms at rest. Vzz is the tensor's principal value of largest size. A coupling is the size of eQVzz/h, for the isotope's tabulated quadrupole moment Q (Stone, IAEA, INDC(NDS)-0833, 2021). A site's number counts its element's sites in the structure's order.", "Our tests had no ²H, and no ¹⁴N in a molecule. Where water or a CH₃, NH₃ or NH₄ group turns, a measured coupling is an average, and can be far smaller.", "The remaining notes are on the crystal's structure and ground state.", "In a crystal of molecules, the gap in r²SCAN+rVV10 was typically 35 to 45% narrower than by G₀W₀ in our tests."], "caution": "Some of these results are doubtful; see the notes after them.", "values": {"sites": {"C1": {"Vzz_1e21_V_per_m2": 3.39, "asymmetry": 0.22}, "C2": {"Vzz_1e21_V_per_m2": 3.53, "asymmetry": 0.22}, "C3": {"Vzz_1e21_V_per_m2": 3.5, "asymmetry": 0.3}, "C4": {"Vzz_1e21_V_per_m2": 3.22, "asymmetry": 0.37}, "C5": {"Vzz_1e21_V_per_m2": 3.23, "asymmetry": 0.25}, "C6": {"Vzz_1e21_V_per_m2": 3.72, "asymmetry": 0.69}, "C7": {"Vzz_1e21_V_per_m2": 3.81, "asymmetry": 0.34}, "C8": {"Vzz_1e21_V_per_m2": 3.72, "asymmetry": 0.3}, "H1": {"Vzz_1e21_V_per_m2": 2.76, "asymmetry": 0.05, "isotope": "2H", "quadrupole_coupling_size_MHz": 0.191, "highest_NQR_line_MHz": 0.145}, "H2": {"Vzz_1e21_V_per_m2": 3.12, "asymmetry": 0.16, "isotope": "2H", "quadrupole_coupling_size_MHz": 0.216, "highest_NQR_line_MHz": 0.17}, "H3": {"Vzz_1e21_V_per_m2": 2.61, "asymmetry": 0.07, "isotope": "2H", "quadrupole_coupling_size_MHz": 0.18, "highest_NQR_line_MHz": 0.138}, "H4": {"Vzz_1e21_V_per_m2": 3.42, "asymmetry": 0.15, "isotope": "2H", "quadrupole_coupling_size_MHz": 0.236, "highest_NQR_line_MHz": 0.186}, "H5": {"Vzz_1e21_V_per_m2": 3.16, "asymmetry": 0.17, "isotope": "2H", "quadrupole_coupling_size_MHz": 0.218, "highest_NQR_line_MHz": 0.173}, "H6": {"Vzz_1e21_V_per_m2": 2.56, "asymmetry": 0.03, "isotope": "2H", "quadrupole_coupling_size_MHz": 0.177, "highest_NQR_line_MHz": 0.134}, "H7": {"Vzz_1e21_V_per_m2": 3.36, "asymmetry": 0.13, "isotope": "2H", "quadrupole_coupling_size_MHz": 0.232, "highest_NQR_line_MHz": 0.182}, "H8": {"Vzz_1e21_V_per_m2": 3.09, "asymmetry": 0.18, "isotope": "2H", "quadrupole_coupling_size_MHz": 0.214, "highest_NQR_line_MHz": 0.17}, "H9": {"Vzz_1e21_V_per_m2": 1.53, "asymmetry": 0.15, "isotope": "2H", "quadrupole_coupling_size_MHz": 0.106, "highest_NQR_line_MHz": 0.083}, "H10": {"Vzz_1e21_V_per_m2": 2.58, "asymmetry": 0.07, "isotope": "2H", "quadrupole_coupling_size_MHz": 0.178, "highest_NQR_line_MHz": 0.137}, "H11": {"Vzz_1e21_V_per_m2": 3.81, "asymmetry": 0.12, "isotope": "2H", "quadrupole_coupling_size_MHz": 0.263, "highest_NQR_line_MHz": 0.206}, "H12": {"Vzz_1e21_V_per_m2": 2.67, "asymmetry": 0.08, "isotope": "2H", "quadrupole_coupling_size_MHz": 0.184, "highest_NQR_line_MHz": 0.142}, "H13": {"Vzz_1e21_V_per_m2": 3.14, "asymmetry": 0.17, "isotope": "2H", "quadrupole_coupling_size_MHz": 0.217, "highest_NQR_line_MHz": 0.172}, "H14": {"Vzz_1e21_V_per_m2": 3.12, "asymmetry": 0.03, "isotope": "2H", "quadrupole_coupling_size_MHz": 0.215, "highest_NQR_line_MHz": 0.163}, "H15": {"Vzz_1e21_V_per_m2": 2.73, "asymmetry": 0.08, "isotope": "2H", "quadrupole_coupling_size_MHz": 0.189, "highest_NQR_line_MHz": 0.146}, "O1": {"Vzz_1e21_V_per_m2": -10.9, "asymmetry": 0.89, "isotope": "17O", "quadrupole_coupling_size_MHz": 6.75, "highest_NQR_line_MHz": 1.82}, "O2": {"Vzz_1e21_V_per_m2": -13.7, "asymmetry": 0.26, "isotope": "17O", "quadrupole_coupling_size_MHz": 8.51, "highest_NQR_line_MHz": 2.52}, "O3": {"Vzz_1e21_V_per_m2": -14.6, "asymmetry": 0.25, "isotope": "17O", "quadrupole_coupling_size_MHz": 9.01, "highest_NQR_line_MHz": 2.67}, "O4": {"Vzz_1e21_V_per_m2": -13.3, "asymmetry": 0.5, "isotope": "17O", "quadrupole_coupling_size_MHz": 8.24, "highest_NQR_line_MHz": 2.37}, "O5": {"Vzz_1e21_V_per_m2": -14.5, "asymmetry": 0.12, "isotope": "17O", "quadrupole_coupling_size_MHz": 8.97, "highest_NQR_line_MHz": 2.68}, "O6": {"Vzz_1e21_V_per_m2": -14.1, "asymmetry": 0.38, "isotope": "17O", "quadrupole_coupling_size_MHz": 8.74, "highest_NQR_line_MHz": 2.55}, "O7": {"Vzz_1e21_V_per_m2": -13.1, "asymmetry": 0.48, "isotope": "17O", "quadrupole_coupling_size_MHz": 8.11, "highest_NQR_line_MHz": 2.34}, "O8": {"Vzz_1e21_V_per_m2": 12.1, "asymmetry": 0.18, "isotope": "17O", "quadrupole_coupling_size_MHz": 7.51, "highest_NQR_line_MHz": 2.24}, "N1": {"Vzz_1e21_V_per_m2": -6.17, "asymmetry": 0.45, "Vzz_axis": "at 86° to the line to its nearest atom, an H", "isotope": "14N", "quadrupole_coupling_size_MHz": 3.05, "highest_NQR_line_MHz": 2.63}, "N2": {"Vzz_1e21_V_per_m2": -6.08, "asymmetry": 0.28, "Vzz_axis": "at 90° to the line to its nearest atom, an H", "isotope": "14N", "quadrupole_coupling_size_MHz": 3.01, "highest_NQR_line_MHz": 2.46}, "N3": {"Vzz_1e21_V_per_m2": -5.74, "asymmetry": 0.27, "Vzz_axis": "at 89° to the line to its nearest atom, an H", "isotope": "14N", "quadrupole_coupling_size_MHz": 2.84, "highest_NQR_line_MHz": 2.32}, "N4": {"Vzz_1e21_V_per_m2": 2.18, "asymmetry": 0.51, "Vzz_axis": "towards a neighbouring C", "isotope": "14N", "quadrupole_coupling_size_MHz": 1.08, "highest_NQR_line_MHz": 0.948}, "N5": {"Vzz_1e21_V_per_m2": -5.29, "asymmetry": 0.37, "Vzz_axis": "at 89° to the line to its nearest atom, an H", "isotope": "14N", "quadrupole_coupling_size_MHz": 2.61, "highest_NQR_line_MHz": 2.2}}}, "structure": {"cell": {"a": 5.063, "b": 10.043, "c": 12.134, "alpha": 98.04, "beta": 97.2, "gamma": 100.46}, "sites": [["C", "2i", 0.0741, 0.0871, 0.2354], ["C", "2i", 0.0949, 0.7217, 0.1157], ["C", "2i", 0.0989, 0.4148, 0.2741], ["C", "2i", 0.0942, 0.8149, 0.4293], ["C", "2i", 0.2024, 0.7919, 0.2378], ["C", "2i", 0.3134, 0.1421, 0.1764], ["C", "2i", 0.3658, 0.8165, 0.4983], ["C", "2i", 0.3685, 0.4928, 0.2459], ["H", "2i", 0.0691, 0.2358, 0.5314], ["H", "2i", 0.1188, 0.3274, 0.7139], ["H", "2i", 0.0747, 0.9217, 0.4298], ["H", "2i", 0.1264, 0.018, 0.9175], ["H", "2i", 0.1802, 0.7259, 0.9577], ["H", "2i", 0.2352, 0.6364, 0.5622], ["H", "2i", 0.2464, 0.4292, 0.0756], ["H", "2i", 0.2967, 0.0401, 0.801], ["H", "2i", 0.3209, 0.731, 0.7829], ["H", "2i", 0.403, 0.6121, 0.451], ["H", "2i", 0.4067, 0.8426, 0.0626], ["H", "2i", 0.3839, 0.8836, 0.5787], ["H", "2i", 0.4273, 0.4682, 0.8817], ["H", "2i", 0.4291, 0.3105, 0.422], ["H", "2i", 0.4669, 0.146, 0.5448], ["O", "2i", 0.0687, 0.656, 0.8092], ["O", "2i", 0.073, 0.4266, 0.375], ["O", "2i", 0.0832, 0.121, 0.3373], ["O", "2i", 0.1145, 0.3684, 0.9084], ["O", "2i", 0.3132, 0.11, 0.0755], ["O", "2i", 0.4077, 0.8847, 0.2606], ["O", "2i", 0.454, 0.4391, 0.6766], ["O", "2i", 0.4933, 0.7761, 0.7517], ["N", "2i", 0.0538, 0.7462, 0.3127], ["N", "2i", 0.1307, 0.9985, 0.8336], ["N", "2i", 0.2415, 0.7664, 0.0406], ["N", "2i", 0.394, 0.6785, 0.5233], ["N", "2i", 0.3959, 0.4818, 0.1383]], "relaxed_in": "r²SCAN+rVV10", "starting_structure": "a measured one from the Crystallography Open Database"}, "ground_state": {"method": "r²SCAN+rVV10", "program": "dft", "energy_above_hull_meV_per_atom": 106, "magnetic_order": "none"}, "notes_on_the_results": {"notes": ["By Löwdin's projections, N1's p orbital along the axis of Vzz holds 1.56 electrons, and the two across it 1.25 each on average; N2's p orbital along the axis of Vzz holds 1.62 electrons, and the two across it 1.30 each on average; N3's p orbital along the axis of Vzz holds 1.59 electrons, and the two across it 1.30 each on average. These counts move charge from anions to cations, so they compare only between sites with like neighbours, and to about 0.03 electron. In our tests such counts followed large changes of a gradient, but not always those of about 10%.", "Where the asymmetry is near 1, Vzz's sign and axis say little."]}, "run_times": {"this_property": ["r²SCAN+rVV10 single point with electric field gradients (72 atoms, 81 k-points): 32 s on 16 vCPUs (AMD EPYC).", "r²SCAN+rVV10 single point (72 atoms, 81 k-points): 71 s on 16 vCPUs (Intel Xeon).", "Together these used 27 vCPU-minutes."]}}